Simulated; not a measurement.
{"formula": "Y2CoIrAl", "space_group": "Imm2", "property": "Bader charges", "method": {"name": "r²SCAN, with Bader's analysis of the density", "program": "our DFT code", "known_error": "In our tests on over 100 crystals, our DFT code's and VASP's mean charges of an element differed by 0.01 e in the median, and by about 0.3 e at most, in perchlorates, where our DFT code's match a calculation with all the electrons."}, "notes": ["A Bader charge is not an oxidation state: in a salt it's usually smaller, and in an alloy it also counts how the atoms share the space.", "Our own script averages the atoms' charges, and gives any maximum of the density on a bond between two like atoms of a non-metal or metalloid to those atoms.", "Electrons between the atoms, as in an electride, count as an atom's unless the density has a maximum there.", "The values leave out spin–orbit coupling.", "The remaining notes are on the crystal's structure and ground state.", "r²SCAN puts the magnetic metals Cr, Fe and Co too low in energy beside many of their compounds, so one that has been made can seem unstable, most of all where that element is among its competing phases.", "r²SCAN can give a metal moments that are too large, or that the real one lacks, and can choose the wrong order."], "structure": {"cell": {"a": 4.174, "b": 8.5, "c": 5.513}, "sites": [["Y", "4d", 0, 0.2946, 0], ["Co", "2a", 0, 0, 0.2691], ["Ir", "2a", 0, 0, 0.7154], ["Al", "2b", 0, 0.5, 0.5023]], "relaxed_in": "r²SCAN", "starting_structure": "a calculated one from the Open Quantum Materials Database"}, "values": {"mean_charges_e": {"Y": 1.59, "Co": -1.32, "Ir": -2.64, "Al": 0.77}, "mean_basin_volumes_Å3": {"Y": 15.7, "Co": 21.3, "Ir": 30.8, "Al": 14.4}}, "ground_state": {"method": "r²SCAN", "program": "our DFT code", "energy_above_hull_meV_per_atom": 52, "magnetic_order": "ferromagnetic"}, "run_times": {"this_property": ["Our DFT code, r²SCAN single point with Bader charges (5 atoms, 1,536 k-points, spin-polarised): 64 s on 16 vCPUs (AMD EPYC)."]}}